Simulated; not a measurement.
{"material": "amorphous SiO₂/largely crystalline HfO₂ with an oxide layer of 50% Dy and 50% Sn", "family": "dipole layers between amorphous silica and largely crystalline hafnia", "design": {"dopant": "Sn", "codopant": "Dy", "share": 50}, "added_cations_1e14_per_cm2": {"Dy": 3.63, "Sn": 3.63}, "method": "Learned potentials made this structure. NEP89 quenched the two films, and PET-MAD relaxed them, and then, with every mass set to 25 u, melted the middle of the stack at 5000 K, held it at 3200 K for 4.5 ps, cooled it to 1400 K in 9 ps and then to 100 K, and relaxed it. r²SCAN in our DFT code at 500 eV (PAW, Γ point, dipole correction) then relaxed it for up to 12 steps, towards 0.12 eV/Å. Atoms tagged 0 stayed where the potentials put them, and those tagged 2 moved as one body. The undoped stacks' and crystalline oxides' values were calculated beforehand in our DFT code, with the same PAW files. A threshold shift is the vacuum step of a blank, which is the same stack with a layer of HfO₂, less this stack's. The learned potential is poor for open 4f shells, so it melted Y in place of Dy, and only the DFT relaxation tells the two apart. There Dy is trivalent, with its 4f electrons held in the core, so their levels are left out of the gap.", "check_against_measurements": "This method missed its check: for six elements, differences between mean shifts were 0.32 V off, where 0.25 was allowed and predicting no change gives 0.44. That supports a large change's direction, and not its size. The other quantities are unchecked. Measured with Dy alone, in other stacks: about −0.25 V from a 1 nm cap, of which an unknown share reached the interface (Van Elshocht et al., Journal of Vacuum Science and Technology B 27, 209, 2009). No measured shift was compared for Sn.", "limits": "There is no silicon channel, gate metal or fixed charge, and the layer was put at the interface by hand. The potentials have no explicit long-range electrostatics. PET-MAD's energies favour large dipoles more than r²SCAN's do, so it probably exaggerates differences between layers. The slab's free faces can set its gap. The melt's height is fixed by an assumed volume for each oxide, which the added thickness mostly repeats.", "note": "This is one small glass. Its step scatters from glass to glass by 0.6 to 1.2 V, depending on the layer, so only the mean of many is a prediction. A state's shares are as our DFT code divides it among the atoms, and another division would give other shares.", "caution": "Some of these results are doubtful; see the notes after them.", "zero_of_the_shifts": "The blank only adds HfO₂ to HfO₂, which should shift nothing, yet its vacuum step lies 0.26 ± 0.05 V from that of the stack with no layer, for an unknown cause. So the zero of these shifts is unsure by about that much, and those from the blank were mostly more negative than the measured ones. This layer's mean shift is negative from the blank and positive from the stack with no layer, so the calculation doesn't show which way it moves a threshold.", "threshold_shift_of_all_cells_V": {"mean": -0.231, "standard_error": 0.069, "cells": 121, "mean_from_the_stack_with_no_layer": 0.03}, "r2SCAN": {"vacuum_step_hafnia_less_silica_eV": -0.61, "slab_gap_eV": 2.752, "highest_filled_state_shares": {"Si": 0.0, "O": 0.96, "Hf": 0.04, "Sn": 0.0, "Dy": 0.0}, "lowest_empty_state_shares": {"Si": 0.05, "O": 0.61, "Hf": 0.01, "Sn": 0.32, "Dy": 0.01}, "threshold_shift_V": -1.168, "largest_force_left_eV_per_angstrom": 0.11, "dopants": {"Dy": {"effective_coordination_number": 5.14, "oxygen_bond_angstrom": 2.243, "share_of_its_oxygens_on_Si": 0.2, "share_of_its_oxygens_on_Hf": 0.9}, "Sn": {"effective_coordination_number": 4.01, "oxygen_bond_angstrom": 1.964, "share_of_its_oxygens_on_Si": 0.67, "share_of_its_oxygens_on_Hf": 0.27}}, "Si_O_Si_bridges": 39, "oxygens_on_one_Si": 18, "O_O_bonds": 0}, "structure_from_the_learned_potentials": {"cell_angstrom": [10.5, 10.5, 29.0], "elements": "Si O O Si O O O O O O O O O O Si O O O O Si O Si O Si O O O Si O O Si O Si Si O O O O O Si O O Si Si Si Si Si O O O O O O Si Si O O O Si Si Si Si O O O O O O Si Si O O O O O Hf O O Hf Hf O O O Hf Hf O Hf O Hf O O Hf O O O O O O O O O O Hf Hf O Hf O Hf Hf Hf O O Hf O O O O O O O O Hf O O O O O O Hf O O Hf O Hf Hf O Hf O Hf Hf Hf O O O Sn Dy O Sn O Sn O O Dy O O Sn O O O O O O Dy O O Dy", "tags": "0110000011001011011111110101001001100110111010111110011011000011000001101222211212122212221112222212212111211111211122111211212112221111222121221111111111111111111111", "positions_angstrom": [[5.218, 5.362, 7.819], [6.462, 3.734, 13.798], [8.376, 3.878, 9.231], [4.324, 3.213, 5.93], [1.137, 1.319, 5.746], [6.629, 0.207, 5.948], [0.399, 10.289, 7.9], [4.559, 6.758, 7.26], [5.268, 5.246, 9.42], [2.664, 2.076, 12.57], [2.836, 3.386, 5.288], [2.194, 7.564, 6.476], [0.741, 8.248, 9.89], [7.838, 1.337, 8.066], [2.041, 2.636, 9.219], [10.318, 5.712, 9.81], [4.456, 1.588, 6.059], [8.83, 9.084, 9.303], [7.997, 5.088, 15.488], [9.103, 8.858, 15.28], [7.963, 6.548, 9.206], [4.875, 9.426, 9.069], [4.958, 9.965, 10.577], [8.238, 0.85, 16.468], [0.028, 6.51, 5.327], [8.18, 0.014, 17.872], [10.154, 7.907, 7.481], [0.434, 6.873, 10.788], [5.563, 3.87, 5.054], [4.366, 4.037, 7.352], [2.24, 0.802, 11.543], [4.326, 9.26, 6.107], [7.028, 4.199, 5.756], [9.027, 5.353, 8.892], [9.748, 7.192, 11.854], [3.38, 8.829, 8.472], [7.637, 2.713, 5.964], [6.164, 8.399, 8.987], [5.994, 9.331, 13.772], [1.472, 2.885, 6.024], [3.357, 3.445, 9.648], [7.372, 8.123, 11.329], [7.605, 8.06, 9.684], [0.607, 7.782, 6.158], [4.87, 3.796, 10.089], [0.201, 0.11, 6.279], [8.336, 7.515, 12.533], [10.166, 2.972, 13.145], [8.652, 8.538, 13.739], [9.234, 0.014, 15.47], [4.825, 3.986, 11.673], [1.792, 2.91, 7.616], [9.182, 0.542, 5.967], [6.964, 5.193, 14.209], [7.599, 2.423, 9.302], [9.522, 5.233, 7.377], [6.018, 2.721, 9.586], [2.358, 1.153, 9.946], [10.381, 8.952, 8.713], [7.81, 1.194, 6.464], [5.103, 0.162, 6.5], [3.623, 8.076, 7.046], [0.662, 3.109, 9.939], [8.288, 1.734, 10.624], [5.194, 0.178, 8.108], [0.514, 9.245, 5.443], [6.644, 5.122, 7.051], [0.252, 3.848, 5.551], [9.777, 5.136, 5.79], [5.672, 0.166, 14.742], [10.455, 6.012, 17.636], [8.309, 4.967, 5.068], [1.628, 3.496, 18.308], [5.405, 8.484, 22.121], [5.406, 5.765, 21.937], [1.908, 7.02, 23.519], [1.907, 5.766, 21.937], [5.601, 7.373, 17.084], [8.33, 2.95, 19.084], [5.403, 1.764, 23.51], [5.051, 1.157, 13.636], [3.653, 0.471, 23.875], [3.706, 9.535, 20.302], [7.154, 9.602, 22.407], [0.155, 4.357, 22.425], [1.902, 3.239, 22.128], [5.291, 0.3, 19.764], [7.152, 2.912, 23.944], [8.902, 1.764, 23.513], [8.905, 3.243, 22.132], [8.5, 4.666, 18.074], [2.587, 3.834, 16.443], [7.101, 9.721, 20.243], [7.154, 8.166, 23.941], [1.898, 0.516, 21.924], [8.909, 5.771, 21.943], [8.902, 0.517, 21.924], [1.907, 8.486, 22.121], [2.349, 8.588, 17.565], [0.152, 2.911, 23.946], [5.403, 0.514, 21.923], [10.475, 8.14, 15.677], [3.655, 4.354, 22.417], [1.965, 8.987, 19.47], [0.039, 4.651, 20.19], [6.692, 5.626, 17.134], [3.656, 8.168, 23.94], [1.879, 5.272, 19.42], [9.016, 10.304, 19.771], [7.071, 8.608, 18.068], [3.558, 4.488, 20.274], [4.035, 1.904, 19.733], [5.406, 7.018, 23.52], [3.01, 7.361, 15.272], [3.606, 2.218, 16.491], [3.392, 4.171, 14.4], [7.152, 0.47, 23.88], [3.658, 5.723, 23.892], [2.704, 5.664, 17.589], [1.061, 7.135, 19.6], [4.349, 7.39, 13.1], [3.656, 9.603, 22.403], [6.626, 1.886, 19.274], [6.81, 0.83, 15.654], [7.156, 5.723, 23.897], [0.29, 9.714, 20.374], [8.906, 8.489, 22.129], [7.338, 6.681, 18.758], [9.382, 6.339, 19.295], [5.405, 3.238, 22.126], [0.163, 5.724, 23.9], [1.902, 1.764, 23.512], [5.499, 4.291, 17.865], [5.271, 3.53, 19.671], [4.89, 7.812, 15.23], [2.822, 9.92, 12.105], [0.157, 9.605, 22.405], [0.15, 0.47, 23.88], [8.908, 7.021, 23.525], [1.418, 7.07, 16.598], [7.154, 4.357, 22.422], [7.837, 8.373, 16.202], [3.653, 2.912, 23.941], [0.16, 8.167, 23.939], [10.004, 2.328, 11.288], [2.517, 6.04, 13.546], [7.608, 6.152, 13.068], [1.043, 1.776, 13.992], [5.475, 9.82, 18.128], [4.617, 3.044, 13.365], [9.062, 8.369, 19.002], [1.692, 6.38, 11.617], [1.68, 1.954, 19.878], [4.573, 9.853, 15.629], [9.79, 1.72, 19.595], [4.611, 9.123, 12.274], [8.64, 2.348, 16.939], [0.95, 2.83, 15.691], [7.143, 4.131, 20.304], [1.823, 0.339, 18.602], [1.656, 0.189, 14.822], [0.613, 0.762, 11.914], [9.867, 4.304, 16.257], [5.78, 5.957, 15.045], [1.182, 5.434, 15.306], [2.768, 0.215, 16.622]]}, "structure_after_r2SCAN": {"cell_angstrom": [10.5, 10.5, 29.0], "elements": "Si O O Si O O O O O O O O O O Si O O O O Si O Si O Si O O O Si O O Si O Si Si O O O O O Si O O Si Si Si Si Si O O O O O O Si Si O O O Si Si Si Si O O O O O O Si Si O O O O O Hf O O Hf Hf O O O Hf Hf O Hf O Hf O O Hf O O O O O O O O O O Hf Hf O Hf O Hf Hf Hf O O Hf O O O O O O O O Hf O O O O O O Hf O O Hf O Hf Hf O Hf O Hf Hf Hf O O O Sn Dy O Sn O Sn O O Dy O O Sn O O O O O O Dy O O Dy", "tags": "0110000011001011011111110101001001100110111010111110011011000011000001101222211212122212221112222212212111211111211122111211212112221111222121221111111111111111111111", "positions_angstrom": [[5.218, 5.362, 7.819], [6.366, 3.859, 13.817], [8.314, 3.885, 9.204], [4.324, 3.213, 5.93], [1.137, 1.319, 5.746], [6.629, 0.207, 5.948], [0.399, 10.289, 7.9], [4.559, 6.758, 7.26], [5.246, 5.258, 9.416], [2.508, 2.119, 12.576], [2.836, 3.386, 5.288], [2.194, 7.564, 6.476], [0.738, 8.255, 9.881], [7.838, 1.337, 8.066], [1.992, 2.663, 9.226], [10.26, 5.718, 9.807], [4.456, 1.588, 6.059], [8.824, 9.087, 9.269], [7.92, 5.249, 15.446], [8.913, 9.024, 15.2], [7.928, 6.556, 9.154], [4.87, 9.423, 9.046], [4.942, 9.985, 10.537], [8.057, 1.05, 16.334], [0.028, 6.51, 5.327], [7.895, 0.229, 17.732], [10.154, 7.907, 7.481], [0.394, 6.881, 10.761], [5.563, 3.87, 5.054], [4.366, 4.037, 7.352], [2.147, 0.845, 11.539], [4.326, 9.26, 6.107], [7.028, 4.199, 5.756], [8.985, 5.35, 8.88], [9.731, 7.242, 11.838], [3.38, 8.829, 8.472], [7.637, 2.713, 5.964], [6.154, 8.406, 8.932], [5.93, 9.436, 13.626], [1.472, 2.885, 6.024], [3.288, 3.507, 9.65], [7.346, 8.148, 11.26], [7.59, 8.07, 9.633], [0.607, 7.782, 6.158], [4.82, 3.804, 10.061], [0.201, 0.11, 6.279], [8.302, 7.585, 12.477], [10.022, 2.937, 13.096], [8.559, 8.665, 13.642], [9.073, 0.184, 15.37], [4.805, 3.976, 11.639], [1.792, 2.91, 7.616], [9.182, 0.542, 5.967], [6.898, 5.323, 14.172], [7.538, 2.43, 9.284], [9.522, 5.233, 7.377], [5.951, 2.726, 9.52], [2.33, 1.192, 9.945], [10.381, 8.952, 8.713], [7.81, 1.194, 6.464], [5.103, 0.162, 6.5], [3.623, 8.076, 7.046], [0.575, 3.093, 9.899], [8.19, 1.745, 10.618], [5.194, 0.178, 8.108], [0.514, 9.245, 5.443], [6.644, 5.122, 7.051], [0.252, 3.848, 5.551], [9.777, 5.136, 5.79], [5.581, 0.28, 14.558], [10.307, 6.195, 17.572], [8.309, 4.967, 5.068], [1.294, 3.72, 18.121], [5.102, 8.722, 21.962], [5.103, 6.003, 21.778], [1.605, 7.257, 23.36], [1.604, 6.004, 21.778], [5.377, 7.55, 16.997], [8.061, 3.186, 18.999], [5.1, 2.002, 23.351], [4.984, 1.269, 13.442], [3.35, 0.709, 23.716], [3.42, 9.774, 20.148], [6.851, 9.84, 22.248], [-0.148, 4.595, 22.265], [1.599, 3.477, 21.969], [5.009, 0.537, 19.611], [6.848, 3.149, 23.785], [8.599, 2.002, 23.354], [8.601, 3.48, 21.973], [8.285, 4.883, 17.99], [2.444, 4.005, 16.36], [6.798, 9.918, 20.066], [6.851, 8.404, 23.782], [1.595, 0.753, 21.764], [8.606, 6.008, 21.784], [8.598, 0.755, 21.765], [1.604, 8.724, 21.961], [2.167, 8.748, 17.494], [-0.151, 3.148, 23.787], [5.1, 0.751, 21.764], [10.257, 8.289, 15.641], [3.351, 4.592, 22.258], [1.676, 9.21, 19.353], [-0.257, 4.844, 20.054], [6.525, 5.812, 17.045], [3.353, 8.405, 23.78], [1.576, 5.494, 19.273], [8.727, 10.529, 19.628], [6.787, 8.836, 17.946], [3.254, 4.685, 20.109], [3.74, 2.119, 19.534], [5.102, 7.256, 23.36], [2.873, 7.526, 15.177], [3.49, 2.402, 16.392], [3.311, 4.317, 14.344], [6.848, 0.707, 23.721], [3.355, 5.96, 23.733], [2.525, 5.852, 17.504], [0.768, 7.362, 19.521], [4.266, 7.436, 13.024], [3.352, 9.84, 22.244], [6.363, 2.113, 19.163], [6.662, 1.015, 15.478], [6.853, 5.961, 23.738], [0.003, 9.97, 20.221], [8.603, 8.726, 21.97], [7.114, 6.91, 18.652], [9.144, 6.589, 19.189], [5.102, 3.476, 21.966], [-0.14, 5.961, 23.741], [1.598, 2.002, 23.352], [5.272, 4.512, 17.736], [4.982, 3.75, 19.536], [4.759, 7.959, 15.128], [2.755, 9.967, 12.08], [-0.147, 9.842, 22.246], [-0.153, 0.707, 23.721], [8.605, 7.259, 23.366], [1.26, 7.253, 16.479], [6.851, 4.594, 22.263], [7.59, 8.594, 16.07], [3.349, 3.15, 23.782], [-0.144, 8.405, 23.78], [9.923, 2.3, 11.252], [2.415, 6.138, 13.495], [7.571, 6.223, 13.005], [0.917, 1.807, 13.988], [5.15, 10.068, 17.953], [4.542, 3.157, 13.373], [8.809, 8.613, 18.836], [1.669, 6.372, 11.536], [1.37, 2.162, 19.711], [4.457, 9.996, 15.427], [9.52, 1.936, 19.45], [4.525, 9.16, 12.202], [8.46, 2.542, 16.819], [0.841, 2.993, 15.568], [6.843, 4.375, 20.162], [1.552, 0.536, 18.439], [1.565, 0.261, 14.858], [0.516, 0.725, 11.841], [9.767, 4.436, 16.265], [5.712, 6.129, 14.97], [1.055, 5.581, 15.226], [2.763, 0.356, 16.611]]}, "notes_on_the_results": {"known_limit": "Where our DFT code holds a lanthanide's 4f shell in the core, it uses pslibrary's PAW files with an added f projector. That projector was set by agreement with VASP, so a repeat in VASP isn't wholly independent. "}, "run_times": ["melt and quench of 2 cells with the learned potential PET-MAD, 64 runs (166 atoms): 2,540 to 7,335 s each on 4 vCPUs (AMD EPYC, Intel Xeon).", "r²SCAN relaxation in our DFT code, 127 runs (166 atoms): 110 to 2,167 s each on 16 vCPUs (AMD EPYC, Intel Xeon).", "HSE06 single point in our DFT code, 3 runs (166 atoms): 571 to 743 s each on 16 vCPUs (AMD EPYC)."]}